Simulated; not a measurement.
{"formula": "Cu2(OH)3Cl", "space_group": "P2_1/m", "property": "orbital make-up of the electronic states", "method": {"name": "r²SCAN+U+rVV10 (U = 3 eV on Cu), with Löwdin's projections of the states", "program": "our DFT code", "known_error": "In our tests on eleven compounds of Cr to Ni, VASP's U, which acts on other orbitals than our DFT code's, gave the d states 1 to 9 points more of the valence edge, in one made the lowest empty state another band's, and moved the d states' centre up by up to 0.4 eV and the anion's p down by up to 0.6 in the five where those were compared, while another choice of orbitals often changes a share by 10 to 60% of itself."}, "notes": ["Our DFT code projects the states on free atoms' orbitals, made orthogonal by Löwdin's method, and our own script averages over energy, so counts and shares are approximate.", "A shell's centre is the mean energy of the middle 80% of its filled states, over all its element's atoms, and its marks are the means around their 10% and 90% points. Its count includes its share of the bonds, so a formally empty shell has one too.", "What a shell has below the lowest energy that is counted, as in the 2s bands of N, O and F, is left out, so its count can be short.", "Energies are from the valence-band top, and states are counted down to −12 eV. A shell may have gaps between its marks, so its centre is a mean and needn't be a level. Weight in a distant band can pull a mark far out, and the centre too.", "The U lowers the filled states of the shell that it acts on and raises the empty ones, so these figures depend on its size.", "The shares of the highest filled and the lowest empty state are means over any states that are degenerate with them. Those within 0.3 eV can differ, since a flatter band nearby can outweigh that state.", "The rest of the states lies in shells that aren't named, such as most elements' outer s, or in no orbital, as between the atoms. Most metals' empty p shells aren't projected on, so their neighbours' counts and shares take in part of that weight.", "The remaining notes are on the crystal's structure and ground state.", "In our tests on ten oxides and oxychlorides of divalent Cu, the gap in r²SCAN with a U missed measured ones by 0.4 eV on average, and was from 1.0 too narrow to 0.4 too wide.", "r²SCAN+U+rVV10 can choose the wrong magnetic order, or give one to a crystal that really has none."], "caution": "The crystal's structure or ground state is in some doubt; see the notes after the results.", "values": {"filled_shells": {"Cu 3d": {"electrons_per_atom": 9.2, "centre_eV": -3.48, "lower_mark_eV": -5.8, "upper_mark_eV": -1.6}, "O 2p": {"electrons_per_atom": 5.1, "centre_eV": -4.16, "lower_mark_eV": -7.4, "upper_mark_eV": -1.1}, "H 1s": {"electrons_per_atom": 0.3, "centre_eV": -6.49, "lower_mark_eV": -7.9, "upper_mark_eV": -2.8}, "Cl 3p": {"electrons_per_atom": 5.7, "centre_eV": -1.69, "lower_mark_eV": -3.6, "upper_mark_eV": -0.6}}, "shares_within_0.3_eV_of_the_valence_band_top_percent": {"O 2p": 57, "Cu 3d": 26, "Cl 3p": 15, "the rest": 2}, "shares_within_0.3_eV_of_the_conduction_band_bottom_percent": {"Cu 3d": 70, "O 2p": 24, "Cl 3p": 1, "the rest": 5}, "shares_of_the_highest_filled_state_percent": {"O 2p": 64, "Cu 3d": 23, "Cl 3p": 11, "the rest": 2}, "shares_of_the_lowest_empty_state_percent": {"Cu 3d": 73, "O 2p": 20, "H 1s": 1, "Cl 3p": 1, "the rest": 6}}, "structure": {"cell": {"a": 5.657, "b": 6.075, "c": 5.594, "beta": 93.18}, "sites": [["Cu", "2a", 0, 0, 0], ["Cu", "2e", 0.0111, 0.25, 0.5004], ["O", "2e", 0.8269, 0.25, 0.8728], ["O", "4f", 0.146, 0.5067, 0.683], ["H", "2e", 0.6663, 0.25, 0.9255], ["H", "4f", 0.3167, 0.5306, 0.6992], ["Cl", "2e", 0.3702, 0.25, 0.2048]], "relaxed_in": "r²SCAN+U+rVV10 (U = 3 eV on Cu)", "starting_structure": "a calculated one from the Materials Project"}, "ground_state": {"method": "r²SCAN+U+rVV10", "program": "our DFT code", "energy_above_hull_meV_per_atom": 6, "magnetic_order": "antiferromagnetic"}, "notes_on_the_results": {"notes": ["The remaining notes are on the crystal's structure and ground state.", "The crystal lies 6 meV per atom above another structure of this formula, a measured one (COD 9007718) in space group Pnma.", "The electrons with a U may settle in several states, and this is the lowest that a search found in this cell."]}, "run_times": {"this_property": ["Our DFT code, r²SCAN+U+rVV10 single point with density of states (36 atoms, 48 k-points, 441-point k-mesh for the density of states, spin-polarised): 82 s on 16 vCPUs (AMD EPYC)."]}}